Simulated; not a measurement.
{"formula": "LaBO3", "space_group": "P-1", "property": "effective masses", "method": {"name": "r²SCAN without spin–orbit coupling or phonons, as the bare bands' conductivity masses, averaged over each edge's carriers at 300 K", "program": "The DFT code and BoltzTraP2 26.3.1"}, "notes": ["A carrier's mass is the harmonic mean over directions.", "The distance to the next band is the least at one k-point, among the states within 0.1 eV of the edge.", "Coordinates of k are in the reciprocal axes of the conventional cell.", "The remaining notes are on the crystal's structure and ground state.", "The gap in r²SCAN is typically 20 to 30% too narrow, by our tests."], "caution": "Some of these results are doubtful; see the notes after them.", "values": {"electron_mass_mₑ": 14, "electron_masses_by_direction_mₑ": {"at 7° from [10−1]": 11, "at 21° from [111]": 15, "at 10° from b": 19}, "electron_density_of_states_mass_mₑ": 13, "effective_density_of_conduction_states_at_300_K_per_cm3": 1.2e+21, "conduction_bottom_at": "near k = (0.09, 0.04, 0.08)", "distance_to_the_next_conduction_band_eV": 0.0, "hole_mass_mₑ": 2.9, "hole_masses_by_direction_mₑ": {"at 12° from [10−1]": 1.8, "at 19° from [1−11]": 2.3, "at 18° from [111]": 38}, "hole_density_of_states_mass_mₑ": 6.2, "effective_density_of_valence_states_at_300_K_per_cm3": 3.8e+20, "valence_top_at": "Γ", "distance_to_the_next_valence_band_eV": 0.02}, "structure": {"cell": {"a": 6.488, "b": 6.656, "c": 6.654, "alpha": 95.72, "beta": 104.7, "gamma": 106.53}, "sites": [["La", "2i", 0.0565, 0.2005, 0.2843], ["La", "2i", 0.4522, 0.7418, 0.1713], ["B", "2i", -0.0135, 0.2654, 0.77], ["B", "2i", 0.486, 0.7538, 0.7235], ["O", "2i", 0.07, 0.5554, 0.2553], ["O", "2i", 0.1167, 0.8686, 0.1109], ["O", "2i", 0.1241, 0.1961, 0.672], ["O", "2i", 0.3523, 0.8575, 0.7899], ["O", "2i", 0.4127, 0.3589, 0.1394], ["O", "2i", 0.4522, 0.2233, 0.4558]], "relaxed_in": "r²SCAN", "starting_structure": "a calculated one from the Open Quantum Materials Database"}, "ground_state": {"method": "r²SCAN", "program": "dft", "energy_above_hull_meV_per_atom": 19, "magnetic_order": "none"}, "notes_on_the_results": {"notes": ["The valence band comes within 0.02 eV of its top at a point near k = (0.09, 0.04, 0.08) too.", "HSE06 puts the conduction bottom at Γ, so the electrons' masses may differ from these.", "The remaining notes are on the crystal's structure and ground state.", "The crystal lies 19 meV per atom above another structure of this formula, a measured one (COD 2208746) in space group Pnma."], "on_the_method": {"known_error": "We have no test on bands as narrow as its electrons', whose masses depend strongly on the functional, and whose real carriers often hop as small polarons, while in our tests the holes' masses of nine semiconductors were 13% off HSE06's."}}, "run_times": {"this_property": ["r²SCAN single point with band energies, 5 runs (20 atoms, 36 k-points): from 10 s (bands at 169 k-points) to 19 s (bands at 283 k-points) on 16 vCPUs (AMD EPYC), summing to 74 s.", "r²SCAN single point with band energies (20 atoms, 36 k-points, bands at 2 k-points): 10 s on 4 vCPUs (AMD EPYC).", "BoltzTraP2, band interpolation and Boltzmann transport (20 atoms, 23 bands, 538 irreducible k-points): 16 s on 4 vCPUs (Intel Xeon).", "Together these used 21 vCPU-minutes."]}}